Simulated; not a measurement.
{"formula": "Ca4Ti4GeSi3O20", "space_group": "P1", "property": "elastic stiffness", "method": {"name": "r²SCAN, from the stresses under strains of about 1% with the atoms relaxed, at 0 K", "program": "dft", "known_error": "In our tests of r²SCAN on semiconductors and insulators without moments, the bulk modulus was typically 6% from the measured one (167 crystals), and the shear modulus 4%, mostly too high (57)."}, "notes": ["The constants are the independent ones, in Voigt's notation, with x along a and y in the plane of a and b.", "The first three moduli are a polycrystal's, as Hill's means of Reuss's and Voigt's bounds, and they give the sound speeds and the Debye temperature. The hydrostatic bulk modulus is a single crystal's, in the limit of zero pressure. The minimum conductivity is Cahill's estimate of what vibrations alone would carry in the same solid fully disordered, at high temperature, and isn't the crystal's.", "An elastically stable crystal can still have unstable vibrations.", "The remaining notes are on the crystal's structure and ground state.", "The crystal's structure is within 0.1 Å of space group P2.", "In a wide-gap oxide of Ti, V, Nb, Ta, Mo or W, the gap in r²SCAN is typically 0 to 15% below the measured edge of absorption, by our tests."], "values": {"bulk_modulus_GPa": 129, "shear_modulus_GPa": 67.9, "young_modulus_GPa": 173, "poisson_ratio": 0.28, "elastically_stable": true, "elastic_constants_GPa": {"C11": 199, "C12": 65.9, "C13": 79.5, "C22": 233, "C23": 85.8, "C33": 315, "C44": 49.9, "C55": 65.6, "C66": 94.9, "C14": -0.4, "C15": 0.4, "C16": 45.4, "C24": 1.7, "C25": 0.6, "C26": -4.8, "C34": 0.3, "C35": 0.3, "C36": 10.6, "C45": 28.1, "C46": -1.1, "C56": -0.3}, "density_g_per_cm3": 3.69, "hydrostatic_bulk_modulus_GPa": 124, "bulk_modulus_bounds_GPa": [124, 134], "shear_modulus_bounds_GPa": [59.2, 76.5], "universal_anisotropy_index": 1.6, "bulk_over_shear_modulus": 1.9, "young_moduli_along_x_y_z_GPa": [149, 195, 267], "linear_compressibilities_along_x_y_z_per_TPa": [4.01, 2.56, 1.53], "longitudinal_sound_speed_km_per_s": 7.71, "transverse_sound_speed_km_per_s": 4.29, "mean_sound_speed_km_per_s": 4.78, "debye_temperature_K": 627, "minimum_lattice_thermal_conductivity_W_per_m_K": 1.8}, "structure": {"cell": {"a": 6.599, "b": 7.066, "c": 8.742, "alpha": 90.02, "beta": 89.99, "gamma": 113.81}, "sites": [["Ca", "1a", 0, 0, 0], ["Ca", "1a", -0.0002, 0.5005, 0.6539], ["Ca", "1a", 0.5004, 0.9967, 0.4959], ["Ca", "1a", 0.5003, 0.497, 0.1569], ["Ti", "1a", -0.0013, 0.2523, 0.3237], ["Ti", "1a", 0.0009, 0.7489, 0.3231], ["Ti", "1a", 0.4978, 0.7426, 0.8293], ["Ti", "1a", 0.5023, 0.246, 0.8262], ["Ge", "1a", 0.0004, 0.9999, 0.6447], ["Si", "1a", 0.0001, 0.4996, 0.0062], ["Si", "1a", 0.4997, 0.4988, 0.508], ["Si", "1a", 0.4998, 0.9988, 0.1447], ["O", "1a", -0.0003, 0.4995, 0.3937], ["O", "1a", -0.0003, 0.9994, 0.2588], ["O", "1a", 0.0999, 0.3663, 0.113], ["O", "1a", 0.1097, 0.8569, 0.5345], ["O", "1a", 0.1848, 0.6587, 0.8908], ["O", "1a", 0.1896, 0.1731, 0.7719], ["O", "1a", 0.3129, 0.3405, 0.3923], ["O", "1a", 0.3143, 0.8393, 0.2599], ["O", "1a", 0.3997, 0.1322, 0.0392], ["O", "1a", 0.4007, 0.6324, 0.6149], ["O", "1a", 0.4995, 0.4993, 0.8994], ["O", "1a", 0.4998, 0.9994, 0.7568], ["O", "1a", 0.5988, 0.365, 0.6143], ["O", "1a", 0.6004, 0.8656, 0.0396], ["O", "1a", 0.6849, 0.1588, 0.26], ["O", "1a", 0.6863, 0.6581, 0.3927], ["O", "1a", 0.8111, 0.8263, 0.7714], ["O", "1a", 0.815, 0.3409, 0.8907], ["O", "1a", 0.8907, 0.1426, 0.5347], ["O", "1a", 0.8998, 0.6325, 0.1131]], "relaxed_in": "r²SCAN", "starting_structure": "a calculated one from the Materials Project"}, "ground_state": {"method": "r²SCAN", "program": "dft", "energy_above_hull_meV_per_atom": 1, "magnetic_order": "none"}, "run_times": {"this_property": ["r²SCAN relaxation in a fixed cell for the elastic constants, 13 runs (32 atoms, 48 k-points): from 27 s (1 step) to 72 s (7 steps) on 16 vCPUs (AMD EPYC), summing to 12 min."]}}